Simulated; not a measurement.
{"title": "Sb dissolved in IrSi", "series": ["Guests in IrSi, between the sites", "Guests in IrSi, on the Ir site", "Guests in IrSi, on the Si site", "Sb in silicides, between the sites", "Sb in silicides, on a metal's site", "Sb in silicides, on a non-metal's site"], "method": "Plane-wave PAW DFT in our DFT code, in a neutral periodic cell of the ideal crystal, of fixed size, at 0 K, with no zero-point energy or spin–orbit coupling. The learned potential PET-OMat-S 1.0 proposed starting structures, and gives none of the values. r²SCAN relaxed them with quicker settings: a 2×2×2 k-mesh, a smearing of 0.2 eV, coarser grids, larger cores for a host's late metals, and plane waves that fade out around 390 eV. r²SCAN's energies are single points at those structures, on a 6×6×5 mesh (interpolated from a coarser one) with that cutoff at 570 eV and a search for lower electronic and magnetic states, and are extrapolated from a smearing of 0.1 eV to none. PBEsol, RPBE and optB86b-vdW gave single points on the coarse mesh, with spin only where r²SCAN has moments and with those structures stretched to each one's own lattice, and take r²SCAN's correction for the mesh.", "definitions": "A solution energy is that of putting one guest atom in the crystal, and is positive where that costs energy. The guest comes from rhombohedral Sb. A removed host atom goes to a reservoir at either of two limits. Each is where the host meets that pure element (face-centred cubic Ir; diamond-cubic Si) or, if that comes first, where the other element's vacancies cost nothing. Each method has its own limits, which are named as in r²SCAN. These are outer bounds, which ignore antisites, the host's other compounds and any that the guest would form. A relaxation volume is by how much the defect would swell the crystal at a fixed shape (which the bulk modulus also assumes), from the cell's pressure. The strain energy is roughly what that swelling would take off the solution energy, and hasn't been taken off. A route's highest saddle includes the making of any vacancy, and so is its activation energy in equilibrium, along its easiest direction. Routes and sites that aren't listed aren't compared, and may be lower.", "known_errors": "These solution energies haven't been checked against measurements. Interstitials' barriers in compounds haven't been checked against measurements. In compounds, activation energies were on average 51% off the measured ones, and 9 of 10 were too high. That misses our mark for the values. In tests, a final mesh 1.6 times as dense moved 9 solution energies by 0.03 eV on average (0.9% of their size, and 0.06 eV at most). Cells of twice the size moved 15 solution energies by 0.05 eV on average (1.4% of their size, and 0.19 eV at most). VASP in our DFT code's place moved 9 solution energies by 0.01 eV on average (0.3% of their size, and 0.03 eV at most).", "doubts": ["Some of these results are doubtful; see the notes after them."], "host": {"name": "IrSi", "structure": "MnP type", "space_group": "Pnma (62)", "r²SCAN lattice constants, Å": [5.54, 3.259, 6.265], "r²SCAN bulk modulus, GPa": 242, "supercell": "96 sites, at least 11.61 Å from their images", "formation energy, eV per atom": {"r²SCAN": -0.73, "PBEsol": -0.73, "RPBE": -0.66, "optB86b-vdW": -0.65}, "r²SCAN mean Bader charges, e": {"Ir": -1.32, "Si": 1.32}, "r²SCAN chemical potentials, in eV from the pure elements'": {"Ir-rich": {"Ir": 0.0, "Si": -1.46}, "Si-rich": {"Ir": -1.46, "Si": 0.0}}}, "sites": {"on the Ir site": {"solution energy, eV": {"against pure Ir": {"r²SCAN": 3.16, "PBEsol": 3.17, "RPBE": 2.92, "optB86b-vdW": 2.83}, "Ir-rich": {"r²SCAN": 3.16, "PBEsol": 3.17, "RPBE": 2.92, "optB86b-vdW": 2.83}, "Si-rich": {"r²SCAN": 1.7, "PBEsol": 1.72, "RPBE": 1.59, "optB86b-vdW": 1.54}}, "agreement": "r²SCAN, PBEsol, RPBE and optB86b-vdW put its value against pure Ir from 2.83 to 3.17 eV, a spread of 11% of r²SCAN's value.", "in r²SCAN": {"guest's nearest atoms' distances, Å": {"Si": [2.65, 2.72, 2.72, 2.76, 2.77, 3.12], "Ir": [2.67, 2.74, 2.75, 2.75, 3.28, 3.29]}, "guest's Bader charge, e": 0.48, "guest's Bader volume, Å³": 17.4, "guest's moment, μB": 0.0, "relaxation volume, Å³": 12.3, "those distances in the perfect crystal, Å": {"Si": [2.4, 2.4, 2.44, 2.46, 2.56, 2.56], "Ir": [2.83, 2.83, 3.04, 3.04]}, "guest's distance from the site, Å": 0.24, "largest move of a host atom, Å": 0.46, "strain energy of the fixed cell, eV": 0.08, "atoms around the guest (x y z from it, Å)": "Si -2.01 -0.01 -1.73; Ir 2.57 0.00 0.75; Si 1.92 1.80 -0.71; Si 1.92 -1.80 -0.70; Ir -2.63 -0.03 0.76; Ir 0.01 1.53 -2.28; Ir 0.01 -1.53 -2.28; Si -1.08 1.82 1.78; Si -1.07 -1.83 1.78; Si 1.32 0.00 2.83; Ir 0.02 3.27 0.22; Ir 0.02 -3.28 0.22"}}, "on the Si site": {"solution energy, eV": {"against pure Si": {"r²SCAN": 1.43, "PBEsol": 1.53, "RPBE": 1.44, "optB86b-vdW": 1.38}, "Ir-rich": {"r²SCAN": -0.03, "PBEsol": 0.08, "RPBE": 0.11, "optB86b-vdW": 0.09}, "Si-rich": {"r²SCAN": 1.43, "PBEsol": 1.53, "RPBE": 1.44, "optB86b-vdW": 1.38}}, "agreement": "r²SCAN, PBEsol, RPBE and optB86b-vdW put its value against pure Si from 1.38 to 1.53 eV, a spread of 10% of r²SCAN's value.", "in r²SCAN": {"guest's nearest atoms' distances, Å": {"Ir": [2.57, 2.58, 2.61, 2.66, 2.66, 2.66], "Si": [2.84, 2.85, 3.34, 3.34]}, "guest's Bader charge, e": 0.79, "guest's Bader volume, Å³": 15.7, "guest's moment, μB": 0.0, "relaxation volume, Å³": 9.3, "those distances in the perfect crystal, Å": {"Ir": [2.4, 2.4, 2.44, 2.46, 2.56, 2.56], "Si": [2.71, 2.71]}, "guest's distance from the site, Å": 0.16, "largest move of a host atom, Å": 0.29, "strain energy of the fixed cell, eV": 0.05, "atoms around the guest (x y z from it, Å)": "Ir -1.06 -1.90 1.38; Ir -1.06 1.90 1.38; Ir 1.79 -0.01 -1.91; Ir 1.77 -1.83 0.76; Ir 1.77 1.83 0.76; Ir -1.05 0.00 -2.44; Si -2.08 1.68 -0.98; Si -2.08 -1.68 -0.98; Si 0.00 3.34 -0.20; Si 0.00 -3.34 -0.20; Si 2.70 0.00 2.11; Si -2.73 0.00 2.14"}}, "added, as an interstitial": {"solution energy, eV": {"r²SCAN": 2.9, "RPBE": 2.84, "optB86b-vdW": 2.86}, "in r²SCAN": {"form": "The guest is on a site of Si, 0.14 Å from its centre. An atom of Si (4.6 Å from the guest) lies off the sites, 2.3 Å from an atom of Si.", "guest's nearest atoms' distances, Å": {"Ir": [2.57, 2.57, 2.59, 2.68, 2.71, 2.72], "Si": [2.84, 2.86, 3.33]}, "guest's Bader charge, e": 0.77, "guest's Bader volume, Å³": 16.0, "guest's moment, μB": 0.0, "relaxation volume, Å³": 24.4, "atoms around the guest (x y z from it, Å)": "Ir -1.01 -1.91 1.38; Ir -1.05 1.92 1.34; Ir 1.79 -0.04 -1.88; Ir -1.06 0.09 -2.46; Ir 1.90 -1.71 0.93; Ir 1.76 1.97 0.66; Si -2.06 1.72 -0.94; Si -2.10 -1.64 -1.05; Si 0.04 -3.33 -0.17; Si 2.72 0.33 1.96; Si -0.02 3.40 -0.22; Si 0.72 1.75 2.93; Si -2.76 0.05 2.14", "strain energy of the fixed cell, eV": 0.33}}}, "compared": {"Ir-rich": {"lowest of these sites": {"r²SCAN": "Si site", "PBEsol": "Si site", "RPBE": "Si site", "optB86b-vdW": "Si site"}, "each route's highest saddle over the guest on its lowest site, eV": {"as an interstitial": {"r²SCAN": 5.79, "PBEsol": 5.74, "RPBE": 5.26, "optB86b-vdW": 5.38}, "by Si vacancies": {"PBEsol": 3.28, "RPBE": 2.87, "optB86b-vdW": 3.2}}, "lowest of these routes": {"r²SCAN": "by Si vacancies", "PBEsol": "by Si vacancies", "RPBE": "by Si vacancies", "optB86b-vdW": "by Si vacancies"}}, "Si-rich": {"lowest of these sites": {"r²SCAN": "Si site", "PBEsol": "Si site", "RPBE": "Si site", "optB86b-vdW": "Si site"}, "each route's highest saddle over the guest on its lowest site, eV": {"as an interstitial": {"r²SCAN": 4.33, "PBEsol": 4.28, "RPBE": 3.93, "optB86b-vdW": 4.08}, "by Si vacancies": {"r²SCAN": 4.57, "PBEsol": 4.74, "RPBE": 4.2, "optB86b-vdW": 4.5}}, "lowest of these routes": {"r²SCAN": "as an interstitial", "PBEsol": "as an interstitial", "RPBE": "as an interstitial", "optB86b-vdW": "as an interstitial"}}}, "notes_on_the_results": {"doubts": ["The route by Si vacancies has doubts, which its own record lists."]}, "run_times": ["r²SCAN relaxation of the perfect supercell, in our DFT code (96 atoms): 40 s on 16 vCPUs (AMD EPYC).", "r²SCAN single points at the full cutoff, on the fine mesh with a search for lower electronic states, and on the coarse mesh, in our DFT code, 9 runs (96 to 97 atoms): 28 to 39 s each on one H100.", "single points in PBEsol, RPBE, optB86b-vdW, in our DFT code, 4 runs (96 to 97 atoms): 10 to 29 s each on one H100.", "relaxations of a reference crystal or molecule in each functional, in our DFT code, 8 runs (1 to 8 atoms): 8 to 105 s each on 8 vCPUs (AMD EPYC).", "a search for single sites' forms with the learned potential PET-OMat-S 1.0, which only proposes structures, 2 runs (96 atoms): 40 to 42 s each on 4 vCPUs (Intel Xeon).", "r²SCAN relaxations of one site, in our DFT code, 2 runs (96 atoms): 49 to 76 s each on 8 vCPUs (AMD EPYC 9755).", "a search for forms and paths with the learned potential PET-OMat-S 1.0, which only proposes structures, 2 runs (97 atoms): 1,662 to 1,970 s each on 8 vCPUs (Intel Xeon).", "a stretch of the search for the lowest path, which is many r²SCAN relaxations and elastic bands, in our DFT code, 2 runs (97 atoms): 393 to 471 s each on one H100."]}